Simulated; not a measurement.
{"formula": "La12Cu6O25", "space_group": "C2", "property": "effective masses", "method": {"name": "r²SCAN without spin–orbit coupling or phonons, as the bare bands' conductivity masses, averaged over each edge's carriers at 300 K", "program": "The DFT code and BoltzTraP2 26.3.1", "known_error": "We have no test on magnets, whose masses depend strongly on the functional."}, "notes": ["A carrier's mass is the harmonic mean over directions.", "The distance to the next band is the least at one k-point, among the states within 0.1 eV of the edge.", "The moments are held in their order, which a real crystal may have lost at 300 K. Another order, even of nearly the same energy, can halve or double a heavy mass.", "The remaining notes are on the crystal's structure and ground state.", "r²SCAN can choose the wrong magnetic order, or give one to a crystal that really has none."], "caution": "Some of these results are doubtful; see the notes after them.", "structure": {"cell": {"a": 12.121, "b": 12.961, "c": 7.688, "beta": 108.57}, "sites": [["La", "4c", 0.0033, 0, 0.2456], ["La", "4c", 0.0006, 0.7217, 0.749], ["La", "4c", 0.1605, 0.2214, 0.5827], ["La", "4c", 0.1615, 0.2249, 0.0783], ["La", "4c", 0.1629, 0.5051, 0.5845], ["La", "4c", 0.1654, 0.5087, 0.0892], ["Cu", "4c", 0.0004, 0.3679, 0.7494], ["Cu", "4c", 0.1684, 0.8625, 0.5836], ["Cu", "4c", 0.1686, 0.862, 0.0839], ["O", "2a", 0, 0.3689, 0], ["O", "2a", 0, 0.6205, 0], ["O", "2a", 0, 0.8539, 0], ["O", "2b", 0, 0.3518, 0.5], ["O", "2b", 0, 0.8658, 0.5], ["O", "4c", 0.0005, 0.1789, 0.7408], ["O", "4c", 0.0062, 0.5452, 0.3161], ["O", "4c", 0.1521, 0.0451, 0.0939], ["O", "4c", 0.1659, 0.8632, 0.8367], ["O", "4c", 0.1643, 0.3674, 0.3327], ["O", "4c", 0.1654, 0.3791, 0.8359], ["O", "4c", 0.1684, 0.8543, 0.3299], ["O", "4c", 0.1738, 0.6968, 0.5945], ["O", "4c", 0.1681, 0.0302, 0.572], ["O", "4c", 0.2264, 0.6793, 0.1119]], "relaxed_in": "r²SCAN", "starting_structure": "a calculated one from the Alexandria database"}, "values": {"electron_mass_mₑ": 1.3, "electron_masses_by_direction_mₑ": {"at 3° from c": 0.51, "along b": 4.9, "at 3° from the normal to the bc plane": 5.3}, "electron_density_of_states_mass_mₑ": 3.2, "effective_density_of_conduction_states_at_300_K_per_cm3": 1.5e+20, "distance_to_the_next_conduction_band_of_its_spin_eV": 0.0, "hole_mass_mₑ": 2.0, "hole_masses_by_direction_mₑ": {"at 8° from c": 1.3, "at 8° from the normal to the bc plane": 2.0, "along b": 6.3}, "hole_density_of_states_mass_mₑ": 5.7, "effective_density_of_valence_states_at_300_K_per_cm3": 3.4e+20, "distance_to_the_next_valence_band_of_its_spin_eV": 0.0}, "ground_state": {"method": "r²SCAN", "program": "dft", "energy_above_hull_meV_per_atom": 40, "magnetic_order": "antiferromagnetic"}, "notes_on_the_results": {"notes": ["The gap of these bands, 0.19 eV, is well under HSE06's, 1.28, but HSE06 can overstate the gaps of such compounds, so either may be the nearer.", "The real crystal may be a metal, without these band edges.", "The magnetic cell is twice as large as the crystal's primitive cell. That folds the bands, so the next band can be the same one, brought from another wavevector.", "The remaining notes are on the crystal's structure and ground state.", "Against the structure on which the magnetic orders were first compared, the lowest one's relaxation strains the crystal by up to 1.2% and shifts atoms by up to 0.14 Å.", "Without a U, the gap in r²SCAN of a compound with moments on an open d shell can be several times too narrow."]}, "run_times": {"this_property": ["r²SCAN single point with band energies, 16 runs (86 atoms, 80 k-points, spin-polarised): from 5.6 min (bands at 2 k-points) to 20 min (bands at 108 k-points) on 16 vCPUs (AMD EPYC), summing to 4.0 h.", "BoltzTraP2, band interpolation and Boltzmann transport (86 atoms, 24 bands, 643 irreducible k-points): 17 s on 4 vCPUs (AMD EPYC).", "Together these used 63 vCPU-hours."]}}